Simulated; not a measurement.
{"formula": "YMgCu4", "space_group": "F-43m", "property": "relaxed structure and formation energy", "method": {"name": "r²SCAN", "program": "dft", "known_error": "On alloys and other crystals with few anions or none in our tests, it missed measured formation enthalpies by 0.05 eV per atom and volumes by 1.5% on average."}, "notes": ["A learned potential took the relaxation's first steps, and DFT finished it. No distortion of lower symmetry was looked for, except any that an order of spins or orbitals brings, so the crystal may be unstable against one.", "The hull is built from a list of measured and predicted phases of these elements, in the same method. Most of those were relaxed by a learned potential and then loosely by DFT, which in a few left the potential's cell as it was.", "In our tests the cohesive energies of 22 transition metals missed by 0.4 eV per atom on average, and a compound carries its elements' errors in proportion.", "The states at the Fermi level are averaged over about 0.1 eV.", "The formation energy is relative to hcp Y (ferromagnetic in r²SCAN, unlike the real metal; the moments lower it by about 40 meV per atom), hcp Mg and fcc Cu.", "Our list of phases has no other structure of this formula, so none was compared."], "values": {"formation_energy_eV_per_atom": -0.224, "energy_above_hull_meV_per_atom": 0, "cohesive_energy_eV_per_atom": 3.79, "band_gap_eV": 0.0, "states_at_fermi_level_per_eV_per_atom": 0.39, "unenhanced_sommerfeld_coefficient_mJ_per_K2_per_mol_of_atoms": 0.93, "density_g_per_cm3": 6.62, "volume_Å3_per_atom": 15.35, "magnetic_order": "none", "dimensions_of_bonding": 3, "is_polar": false, "nearest_neighbours_Å": {"Cu–Cu": 2.51, "Mg–Cu": 2.97, "Y–Cu": 2.97}, "neighbours": {"Y": "12 Cu at 2.97 Å and 4 Mg at 3.10 Å", "Mg": "12 Cu at 2.97 Å and 4 Y at 3.10 Å", "Cu": "6 Cu (3 at 2.51 and 3 at 2.56 Å), 3 Mg at 2.97 Å and 3 Y at 2.97 Å [icosahedron]"}, "lowest_mixture_of_other_formulas": [{"formula": "YMg3Cu8", "space_group": "R3m", "share_of_atoms": 0.667, "formation_energy_eV_per_atom": -0.164, "structure_is_from": "Alexandria"}, {"formula": "YCu2", "space_group": "Imma", "share_of_atoms": 0.333, "formation_energy_eV_per_atom": -0.244, "structure_is_from": "the Materials Project"}], "energy_above_that_mixture_meV_per_atom": -33}, "structure": {"cell": {"a": 7.168}, "sites": [["Y", "4a", 0, 0, 0], ["Mg", "4c", 0.25, 0.25, 0.25], ["Cu", "16e", 0.6237, 0.6237, 0.6237]], "relaxed_in": "r²SCAN", "before_relaxation": {"source": "a calculated one from the Materials Project", "space_group": "F-43m", "cell": {"a": 7.167}, "sites": [["Y", "4a", 0, 0, 0], ["Mg", "4c", 0.25, 0.25, 0.25], ["Cu", "16e", 0.6236, 0.6236, 0.6236]]}}, "notes_on_the_results": {"notes": ["The relaxed crystal is itself among the listed phases, one from the Materials Project, and the Materials Project or the COD lists a sample in its space group.", "No lower state came from starting with parallel spins."]}, "run_times": {"relaxation_and_ground_state": ["r²SCAN single point, 5 runs (6 atoms): from 7 s (5×5×5 k-mesh, spin-polarised) to 16 s (7×7×7 k-mesh, spin-polarised, light settings) on 4 vCPUs, summing to 50 s.", "r²SCAN relaxation (6 atoms, 432 k-points, 3 steps): 9 s on 4 vCPUs (Intel Xeon 6975P-C).", "r²SCAN single point with band energies (6 atoms, 8×8×8 k-mesh, bands at 96 k-points): 14 s on 4 vCPUs (Intel Xeon 6975P-C).", "Together these used 4.9 vCPU-minutes."]}}